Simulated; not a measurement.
{"formula": "ZrVSn", "space_group": "P4/nmm", "property": "orbital make-up of the electronic states", "method": {"name": "r²SCAN, with Löwdin's projections of the states", "program": "our DFT code", "known_error": "In our tests on 61 crystals, our DFT code and VASP agreed within 0.05 eV on a centre and 1 point on a share nine times in ten, but another choice of orbitals often changes a share by 10 to 60% of itself, and typically moves a centre by 0.1 eV, or by 0.3 for an early metal's d and 0.7 for a metal's p."}, "notes": ["Our DFT code projects the states on free atoms' orbitals, made orthogonal by Löwdin's method, and our own script averages over energy, so counts and shares are approximate.", "A shell's centre is the mean energy of the middle 80% of its filled states, over all its element's atoms, and its marks are the means around their 10% and 90% points. Its count includes its share of the bonds, so a formally empty shell has one too.", "Energies are from the Fermi level, and states are counted down to −17 eV. A shell may have gaps between its marks, so its centre is a mean and needn't be a level. Weight in a distant band can pull a mark far out, and the centre too.", "Densities of states are of both spins, and are converged to about 5%, except beside narrow peaks and in dips. Those at the Fermi level are averaged over about 0.1 eV, so beside a steep edge they take in its tail.", "The rest of the states lies in shells that aren't named, such as most elements' outer s, or in no orbital, as between the atoms. Most metals' empty p shells aren't projected on, so their neighbours' counts and shares take in part of that weight.", "These states are calculated without spin–orbit coupling, which would split Sn 5p.", "The remaining notes are on the crystal's structure and ground state.", "r²SCAN's large moments on V made several metals' volumes over 5% too large in our tests."], "caution": "The crystal's structure or ground state is in some doubt; see the notes after the results.", "values": {"filled_shells": {"Zr 4d": {"electrons_per_atom": 3.1, "centre_eV": -1.64, "lower_mark_eV": -5.0, "upper_mark_eV": -0.4}, "V 3d": {"electrons_per_atom": 3.9, "centre_eV": -1.41, "lower_mark_eV": -3.1, "upper_mark_eV": -0.5}, "Sn 5s": {"electrons_per_atom": 1.3, "centre_eV": -8.08, "lower_mark_eV": -9.0, "upper_mark_eV": -5.9}, "Sn 5p": {"electrons_per_atom": 3.2, "centre_eV": -2.79, "lower_mark_eV": -4.4, "upper_mark_eV": -1.2}}, "states_at_the_fermi_level_per_eV_per_atom": 0.5, "mean_states_per_eV_per_atom_in_ranges_from_the_fermi_level": {"−1.5 to 0 eV": 1.1, "−0.3 to 0 eV": 0.57, "0 to 0.3 eV": 0.43, "0 to 1.5 eV": 0.68}, "shares_at_the_fermi_level_percent": {"V 3d": 48, "Zr 4d": 41, "Sn 5p": 7, "the rest": 4}, "states_at_the_fermi_level_per_eV_per_atom_of_its_element": {"Zr 4d": 0.61, "V 3d": 0.72, "Sn 5s": 0.004, "Sn 5p": 0.11}}, "structure": {"origin_choice": 2, "cell": {"a": 3.936, "c": 7.749}, "sites": [["Zr", "2c", 0.25, 0.25, 0.3652], ["V", "2a", 0.75, 0.25, 0], ["Sn", "2c", 0.25, 0.25, 0.7473]], "relaxed_in": "r²SCAN", "starting_structure": "a calculated one from the Alexandria database"}, "ground_state": {"method": "r²SCAN", "program": "our DFT code", "energy_above_hull_meV_per_atom": 64, "magnetic_order": "antiferromagnetic"}, "notes_on_the_results": {"notes": ["Within 1.5 eV of the Fermi level the density of states, per eV and atom and averaged over about 0.1 eV, is highest (1.96) at −1.20 eV. It stays above half of that from −1.43 to −0.53 eV. Within 1.5 eV of the Fermi level it is lowest (0.37) at +0.55 eV.", "The remaining notes are on the crystal's structure and ground state.", "Another structure of this formula, one built by analogy with a form of ZrVGe, in space group I4/mmm, lies 11 meV per atom below the crystal.", "Only some starts reach its moments, and DFT often gives such a metal moments that the real one lacks, so this one's may not be real."]}, "run_times": {"this_property": ["Our DFT code, r²SCAN single point with density of states (12 atoms, 243 k-points, 1,445-point k-mesh for the density of states, spin-polarised): 17 s on 16 vCPUs (AMD EPYC)."]}}